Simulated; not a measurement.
{"formula": "YCuO2", "space_group": "P6_3/mmc", "property": "point defect", "of": {"defect": "Cu on Y's site"}, "method": {"name": "DD-RSH-CAM supercell at one k-point, with the atoms held where r²SCAN left them after a search in PBEsol, and corrected for its size", "program": "VASP 6.6.1, with our DFT code for the band gap and the permittivities, and pydefect 0.10.1 for the correction", "known_error": "This sort of defect wasn't checked systematically, but donors' levels deeper than 0.1 eV were 0.4 eV from measured ones on average, and anion vacancies' 0.2 eV."}, "notes": ["Charges from +2 to −4 were calculated, in a supercell of 72 atoms whose images lie 10.6 Å apart. There, at one mean-value k-point, away from Γ, VASP relaxed 23 defect structures with PBEsol, and then, with r²SCAN, the best at each charge that the defect held. A relaxation stops, often at its first step in the second functional, once it is predicted to gain under 4 meV more in the first or 8 meV in the second, and that gain is counted. One that runs out of steps may have up to 50 meV left. The size correction (after Kumagai and Oba) uses a static permittivity of 7.7 to 11.6 by axis.", "The remaining notes are on the crystal's structure and ground state.", "r²SCAN binds monovalent Cu in oxides too weakly against divalent Cu and the metal, by about 0.1 eV for each Cu atom in our test against measurement. So it makes Cu₂O unstable against CuO and Cu, though the real one is stable.", "r²SCAN puts Cu's and Ag's filled d levels too high, so such a compound's gap is typically 0.8 to 1.5 eV too narrow, and can close."], "caution": "Some of these results are doubtful; see the notes after them.", "values": {"stable_charges": null, "transition_levels": null}, "structure": {"cell": {"a": 3.533, "c": 11.329}, "sites": [["Y", "2a", 0, 0, 0], ["Cu", "2c", "1/3", "2/3", 0.25], ["O", "4f", "1/3", "2/3", 0.0904]], "relaxed_in": "r²SCAN", "starting_structure": "a calculated one from the Materials Project"}, "ground_state": {"method": "r²SCAN", "program": "our DFT code", "energy_above_hull_meV_per_atom": 20, "magnetic_order": "none"}, "notes_on_the_results": {"notes": ["VASP then ran DD-RSH-CAM on five of the defect's structures and on the perfect cell, with the atoms held. Those are the states that were stable in r²SCAN or might become so, and the hybrid hasn't tested any other charge. The valence-band top is the perfect cell's highest level, moved by r²SCAN's step from its k-point to the true top, and the gap of 5.0 eV is DD-RSH-CAM's by our DFT code. DD-RSH-CAM's share of exact exchange falls from 100% at short range to 22% at long range, which is the inverse of the crystal's electronic permittivity, and is half way between at 0.4 Å. In our tests DD-RSH-CAM gives Cu₂O its measured gap, but makes those of CuCl, CuBr and CuI 0.5 to 0.8 eV too wide.", "Its levels in DD-RSH-CAM aren't settled, since not every run finished soundly.", "Counting from the valence-band top, the study from r²SCAN's energies, in HSE06's gap of 3.9 eV, has (+2/0) unsettled at 0.23 eV; (0/−1) at 1.25 eV; (−1/−2) at 2.06 eV; (−2/−4) unsettled at 3.40 eV. That puts (0/−1) 2.70 eV and (−1/−2) 1.88 eV below HSE06's conduction-band bottom. Not all of that study's levels are settled.", "These further numbers aren't settled. By DD-RSH-CAM's own states, at 0, −1, −2 and −4, (0/−1) lies 1.74 eV above the valence-band top, (−1/−2) lies 0.99 eV below the conduction-band bottom and (−2/−4) lies 0.77 eV below the conduction-band bottom."]}, "run_times": {"this_property": ["Our DFT code, r²SCAN DFPT permittivity and Born charges with their ground state (8 atoms, 98 k-points, further k-points of its own for the field's response): 11 s on 4 vCPUs (AMD EPYC).", "Our DFT code, RPA@r²SCAN dielectric matrix at one q-point with its ground state (8 atoms, 9 k-points, 1,099 empty bands, 150 eV screening cutoff): 12 s on 16 vCPUs (AMD EPYC).", "Our DFT code, DD-RSH-CAM single point (8 atoms, 98 k-points): 15 s on 16 vCPUs (AMD EPYC).", "Our DFT code, DD-RSH-CAM's screened stand-in single point with band energies (8 atoms, 98 k-points, bands at 2 k-points): 36 s on 16 vCPUs (AMD EPYC).", "Our DFT code, r²SCAN single point (8 atoms, 98 k-points): 5 s on 4 vCPUs (Intel Xeon 6975P-C).", "Our DFT code, HSE06 single point with band energies (8 atoms, 98 k-points, bands at 2 k-points): 18 s on 16 vCPUs (AMD EPYC).", "Our DFT code, r²SCAN single point with band energies (8 atoms, 192 k-points, bands at 4 k-points): 6 s on 4 vCPUs (AMD EPYC).", "Our DFT code, r²SCAN DFPT Γ-point phonons, permittivity and Born charges with their ground state (8 atoms, 98 k-points, further k-points of its own for the field's response): 65 s on 4 vCPUs (Intel Xeon Platinum 8259CL).", "pydefect, finite-size charge corrections, 32 runs: 2 to 4 s each on 4 vCPUs (AMD EPYC), summing to 97 s.", "Its runs, timed or not, include those on the perfect crystal, and the semilocal search for the defect's structures."]}}